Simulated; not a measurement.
{"formula": "La2Y3Ge4", "space_group": "P2_1/c", "property": "magnetic ground state among collinear orders", "method": {"name": "r²SCAN", "program": "dft", "known_error": "On metals with no moment on V to Ni or in an f shell in our tests, it told rightly whether a magnet has a net moment or is an antiferromagnet in 4 of 7, gave moments to 7 of 18 that have no magnetic order, and made weak magnets' moments several times too large. Its competing phases and elements may have used any of our builds. Put on one zero, their energies agreed within 0.13 meV per atom in nine of ten, but about one magnetic run in fifty ended in another state."}, "notes": ["The moments are spins alone, and a site's is that within a sphere whose radius is about 0.4 of its atom's shortest bond.", "A label such as Y1 counts that element's sites, in the structure's order.", "This is the lowest state found from two collinear starts."], "caution": "Some of these results are doubtful; see the notes after them.", "structure": {"cell": {"a": 8.118, "b": 7.934, "c": 7.82, "beta": 112.11}, "sites": [["La", "4e", 0.3032, 0.1811, 0.437], ["Y", "2a", 0, 0, 0], ["Y", "4e", 0.2628, 0.6603, 0.2704], ["Ge", "4e", 0.0033, 0.1273, 0.6266], ["Ge", "4e", 0.4078, 0.5405, 0.6695]], "relaxed_in": "r²SCAN", "starting_structure": "a calculated one from the Alexandria database"}, "values": {"magnetic_order": "ferromagnetic", "kind_of_order_is_decided_in_this_method": false, "net_moment_μB_per_formula_unit": 0.4, "magnetisation_T": 0.02, "site_moments_μB": {"Y1": 0.06}, "spin_polarisation_at_fermi_level_percent": -31}, "ground_state": {"method": "r²SCAN", "program": "dft", "energy_above_hull_meV_per_atom": 0}, "notes_on_the_results": {"notes": ["The polarisation is averaged over about 0.1 eV, and is negative since it favours the minority spin.", "The magnetic order is undecided, since no order with opposed spins was tried. The values are for parallel spins. DFT often gives a metal weak moments that the real one lacks, so this one's may not be real."]}}